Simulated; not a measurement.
{"formula": "Zr2Fe2Al", "space_group": "Immm", "property": "relaxed structure and formation energy", "method": {"name": "r²SCAN", "program": "dft", "known_error": "On magnetic metals in our tests, it missed measured formation enthalpies by 0.08 eV per atom and volumes by 2% on average. Its competing phases and elements may have used any of our builds. Put on one zero, their energies agreed within 0.13 meV per atom in nine of ten, but about one magnetic run in fifty ended in another state."}, "notes": ["A learned potential took the relaxation's first steps, and DFT finished it. No distortion of lower symmetry was looked for, except any that an order of spins or orbitals brings, so the crystal may be unstable against one.", "The hull is built from a list of measured and predicted phases of these elements, in the same method. Most of those were relaxed by a learned potential and then loosely by DFT, which in a few left the potential's cell as it was.", "In our tests the cohesive energies of 22 transition metals missed by 0.4 eV per atom on average, and a compound carries its elements' errors in proportion.", "The states at the Fermi level are averaged over about 0.1 eV.", "The formation energy is relative to ω-Zr (lower in r²SCAN than its usual form), ferromagnetic bcc Fe and fcc Al.", "Our list of phases has no other structure of this formula, so none was compared.", "r²SCAN puts the magnetic metals Cr, Fe and Co too low in energy beside many of their compounds, so one that has been made can seem unstable, most of all where that element is among its competing phases. In our tests, the formation energies of CoSb, Co₂P, Zr₂Co, HfCo₂, FeGe, FeSi and Cr₃Si lay about 0.1 to 0.2 eV per atom above measured ones, but those of Pt's alloys with Cr or Fe (CrPt₃, FePt, FePt₃ and Fe₃Pt) lay about as far below.", "r²SCAN can give a metal moments that are too large, or that the real one lacks, and can choose the wrong order."], "caution": "Some of these results are doubtful; see the notes after them.", "values": {"formation_energy_eV_per_atom": -0.192, "energy_above_hull_meV_per_atom": 148, "cohesive_energy_eV_per_atom": 5.05, "band_gap_eV": 0.0, "states_at_fermi_level_per_eV_per_atom": 0.63, "unenhanced_sommerfeld_coefficient_mJ_per_K2_per_mol_of_atoms": 1.48, "density_g_per_cm3": 6.34, "volume_Å3_per_atom": 16.82, "magnetic_order": "antiferromagnetic", "kind_of_order_is_decided_in_this_method": true, "net_moment_μB_per_formula_unit": 0.0, "dimensions_of_bonding": 3, "is_polar": false, "nearest_neighbours_Å": {"Fe–Fe": 2.26, "Fe–Al": 2.52, "Zr–Fe": 2.78}, "neighbours": {"Zr": "6 Fe (2 at 2.78 and 4 at 2.82 Å), 4 Al (2 at 3.07 and 2 at 3.10 Å) and 5 Zr (1 at 3.20 and 4 at 3.40 Å)", "Fe": "1 Fe at 2.26 Å, 2 Al at 2.52 Å and 6 Zr (2 at 2.78 and 4 at 2.82 Å)", "Al": "4 Fe at 2.52 Å and 8 Zr (4 at 3.07 and 4 at 3.10 Å) [distorted icosahedron]"}, "lowest_mixture_of_other_formulas": [{"formula": "Zr2Fe3Al", "space_group": "P6_3/mmc", "share_of_atoms": 0.48, "formation_energy_eV_per_atom": -0.31, "structure_is_from": "the Materials Project"}, {"formula": "Zr4Al3", "space_group": "P6/mmm", "share_of_atoms": 0.28, "formation_energy_eV_per_atom": -0.512, "structure_is_from": "the Materials Project"}, {"formula": "ZrFe2", "space_group": "Fd-3m", "share_of_atoms": 0.24, "formation_energy_eV_per_atom": -0.199, "structure_is_from": "the Materials Project"}], "energy_above_that_mixture_meV_per_atom": 148}, "structure": {"cell": {"a": 4.057, "b": 5.248, "c": 7.9}, "sites": [["Zr", "4i", 0, 0, 0.2974], ["Fe", "4g", 0, 0.2846, 0], ["Al", "2b", 0, 0.5, 0.5]], "relaxed_in": "r²SCAN", "before_relaxation": {"source": "a calculated one from the Alexandria database", "space_group": "Immm", "cell": {"a": 4.053, "b": 5.208, "c": 7.732}, "sites": [["Zr", "4i", 0, 0, 0.2891], ["Fe", "4g", 0, 0.2921, 0], ["Al", "2b", 0, 0.5, 0.5]]}}, "notes_on_the_results": {"notes": ["In its magnetic order, a distortion shifts atoms by up to 0.03 Å, which is averaged out in the structure that is given."]}, "run_times": {"relaxation_and_ground_state": ["The learned potential PET-OMat, first guess at the structure, which DFT may not use (5 atoms): 11 s on 4 vCPUs (AMD EPYC).", "r²SCAN single point, 3 runs (5 atoms, spin-polarised): from 16 s (128 k-points) to 19 s (576 k-points, light settings) on 4 vCPUs, summing to 51 s.", "r²SCAN relaxation, 3 runs (spin-polarised): from 11 s (5 atoms, 576 k-points, 7 steps) to 39 s (20 atoms, 120 k-points, 5 steps) on 16 vCPUs (Intel Xeon), summing to 63 s.", "r²SCAN single point, 8 runs: from 5 s (5 atoms, 576 k-points, light settings) to 17 s (5 atoms, 1,152 k-points, spin-polarised) on 4 vCPUs (AMD EPYC), summing to 93 s.", "r²SCAN single point, 16 runs (spin-polarised): from 7 s (10 atoms, 288 k-points, light settings) to 70 s (20 atoms, 360 k-points) on 16 vCPUs, summing to 5.1 min.", "r²SCAN single point with band energies (20 atoms, 360 k-points, bands at 204 k-points, spin-polarised): 2.2 min on 16 vCPUs (Intel Xeon).", "Together these used 2.4 vCPU-hours."]}}